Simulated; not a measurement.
{"formula": "SrCo2Fe(PO4)3", "space_group": "Imma", "property": "band gap", "method": {"name": "HSE06, without phonons or spin–orbit coupling", "program": "dft", "known_error": "In our tests on 44 magnetic insulators of 3d metals, HSE06 missed the measured gap, mostly an edge of absorption, by 0.7 eV on average, and was usually too wide."}, "notes": ["Whether the gap is direct is judged in the zone of the magnetic cell, which is twice as large as the crystal's primitive cell and folds its bands.", "Excitations within a partly filled d shell can absorb light far below this gap.", "The remaining notes are on the crystal's structure and ground state.", "r²SCAN+U can choose the wrong magnetic order, or give one to a crystal that really has none."], "values": {"band_gap_eV": 2.66, "gap_type": "direct", "least_direct_gap_eV": 2.66, "sizes_of_the_largest_moments_within_atomic_spheres_μB": {"Fe": 4.08, "Co": 2.64}}, "structure": {"cell": {"a": 10.425, "b": 13.293, "c": 6.563}, "sites": [["Sr", "4e", 0, 0.25, 0.4041], ["Co", "8g", 0.25, 0.6329, 0.25], ["Fe", "4a", 0, 0, 0], ["P", "4e", 0, 0.25, 0.9102], ["P", "8g", 0.25, 0.0722, 0.25], ["O", "8h", 0, 0.1564, 0.046], ["O", "8i", 0.1172, 0.25, 0.765], ["O", "16j", 0.1386, 0.0043, 0.7957], ["O", "16j", 0.2105, 0.1359, 0.4323]], "relaxed_in": "r²SCAN+U (U = 2.3 eV on Co and 2.5 eV on Fe)", "starting_structure": "a calculated one from the Materials Cloud three-dimensional crystals database, as copied in the data set Massive Atomic Diversity"}, "ground_state": {"method": "r²SCAN+U", "program": "dft", "energy_above_hull_meV_per_atom": 0, "band_gap_eV": 1.8, "magnetic_order": "antiferromagnetic"}, "run_times": {"this_property": ["HSE06 single point with band energies (76 atoms, 4 k-points, bands at 3 k-points, spin-polarised): 90 s on 32 vCPUs (AMD EPYC)."]}}